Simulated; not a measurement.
{"formula": "Fr2KMn2F7", "space_group": "I4/mmm", "property": "relaxed structure and formation energy", "method": {"name": "r²SCAN+U (U = 1.7 eV on Mn)", "program": "dft", "known_error": "On oxides and halides with a U in our tests, it missed measured formation enthalpies by 0.03 eV per atom and volumes by 1% on average."}, "notes": ["DFT took every step of the relaxation. No distortion of lower symmetry was looked for, except any that an order of spins or orbitals brings, so the crystal may be unstable against one.", "The values with spin–orbit coupling rest on a further run, with no atom moved and the spins started along c. All the others leave it out.", "The hull is built from a list of measured and predicted phases of these elements, in the same method. Most of those were relaxed by a learned potential and then loosely by DFT, which in a few left the potential's cell as it was.", "The energies of the metals with a U, and of O₂, F₂ and Cl₂, each have a shift that is fitted to measured formation enthalpies.", "In our tests on fluorides of Cr and Co, the method favoured the metal's higher valence by about 0.2 eV per metal atom, which bears on the energy above the hull.", "A label such as F1 counts that element's sites, in the structure's order.", "The formation energy is relative to bcc Fr (a calculated form, as the solid has never been made), bcc K, Mn's fitted energy and F₂'s fitted energy.", "Our list of phases has no other structure of this formula, so none was compared.", "Nearly all the compounds of Fr from which the hull is built are copies of like elements' compounds, so a missing competing phase is likelier than usual.", "Francium has no stable isotope, so this crystal is radioactive.", "Its gap is called direct or indirect in the zone of the magnetic cell, which is twice as large as the crystal's primitive cell and folds its bands.", "In our tests on five chlorides and bromides, the gap in r²SCAN with a U was up to 1.5 eV too narrow. We have tested no fluoride, whose gap may be several eV too narrow.", "r²SCAN+U can choose the wrong magnetic order, or give one to a crystal that really has none."], "values": {"formation_energy_eV_per_atom": -2.978, "energy_above_hull_meV_per_atom": 4, "band_gap_eV": 3.79, "gap_is_direct": false, "least_direct_gap_eV": 3.83, "density_g_per_cm3": 5.54, "volume_Å3_per_atom": 18.18, "magnetic_order": "antiferromagnetic", "kind_of_order_is_decided_in_this_method": true, "net_moment_μB_per_formula_unit": 0.0, "formation_energy_with_spin_orbit_eV_per_atom": -2.979, "band_gap_with_spin_orbit_eV": 3.8, "dimensions_of_bonding": 3, "is_polar": false, "nearest_neighbours_Å": {"Mn–F": 2.07, "K–F": 2.95, "Fr–F": 3.05}, "neighbours": {"Fr": "9 F (4 at 3.05, 4 at 3.16 and 1 at 3.26 Å)", "K": "12 F (8 at 2.95 and 4 at 3.04 Å) [KF₁₂ cuboctahedron]", "Mn": "6 F (1 at 2.07, 1 at 2.10 and 4 at 2.15 Å) [MnF₆ octahedron]", "F1": "2 Mn at 2.07 Å (180° apart) and 4 K at 3.04 Å", "F2": "1 Mn at 2.10 Å and 5 Fr (4 at 3.05 and 1 at 3.26 Å)", "F3": "2 Mn at 2.15 Å (177° apart), 2 K at 2.95 Å and 2 Fr at 3.16 Å"}, "shortest_distances_of_other_pairs_Å": {"K–Mn": 3.68, "Fr–Mn": 3.79}, "lowest_mixture_of_other_formulas": [{"formula": "Fr2MnF4", "space_group": "I4/mmm", "share_of_atoms": 0.583, "formation_energy_eV_per_atom": -2.945, "structure_is_by_analogy": true}, {"formula": "KMnF3", "space_group": "Pm-3m", "share_of_atoms": 0.417, "formation_energy_eV_per_atom": -3.035, "structure_is_from": "the Materials Project"}], "energy_above_that_mixture_meV_per_atom": 4}, "structure": {"cell": {"a": 4.305, "c": 23.544}, "sites": [["Fr", "4e", 0, 0, 0.1839], ["K", "2a", 0, 0, 0], ["Mn", "4e", 0, 0, 0.4119], ["F", "2b", 0, 0, 0.5], ["F", "4e", 0, 0, 0.3226], ["F", "8g", 0, 0.5, 0.0857]], "relaxed_in": "r²SCAN+U (U = 1.7 eV on Mn)", "before_relaxation": {"source": "a guess, made by putting other elements into another crystal's structure, with its cell estimated from like compounds, by learned potentials and a fit to DFT's volumes", "space_group": "I4/mmm", "cell": {"a": 4.314, "c": 23.33}, "sites": [["Fr", "4e", 0, 0, 0.1846], ["K", "2a", 0, 0, 0], ["Mn", "4e", 0, 0, 0.4096], ["F", "2b", 0, 0, 0.5], ["F", "4e", 0, 0, 0.3181], ["F", "8g", 0, 0.5, 0.0876]]}}, "notes_on_the_results": {"notes": ["Through its 6 F, Mn shares corners with 5 Mn (Mn–F–Mn 177 to 180°). That count leaves out Fr and K.", "The relaxed crystal is itself among the listed phases, one built by analogy with a form of Cs₂KMn₂F₇.", "Occupations of the d shells' natural orbitals, out of 1 for each spin, with U = 1.7 eV on Mn: Mn, majority 1.00 × 3, 0.99 × 2 and minority 0.08, 0.07, 0.03 × 2, 0.02."]}, "run_times": {"relaxation_and_ground_state": ["r²SCAN+U single point, 11 runs (spin-polarised): from 24 s (12 atoms, 64 k-points, light settings) to 1.8 min (12 atoms, 243 k-points) on 4 vCPUs (Intel Xeon), summing to 11 min.", "r²SCAN+U single point, 3 runs (24 atoms, spin-polarised): from 14 s (36 k-points, light settings) to 20 s (100 k-points) on 16 vCPUs (AMD EPYC), summing to 50 s.", "r²SCAN+U relaxation (12 atoms, 49 k-points, spin-polarised, 7 steps): 3.4 min on 4 vCPUs (Intel Xeon).", "r²SCAN+U single point with band energies, 3 runs (24 atoms, spin-polarised): from 20 s (24 k-points, bands at 12 k-points) to 64 s (100 k-points, bands at 30 k-points) on 16 vCPUs, summing to 2.0 min.", "r²SCAN+U+SOC single point with band energies (24 atoms, 24 k-points, bands at 12 k-points): 2.5 min on 16 vCPUs (AMD EPYC).", "Together these used 2.4 vCPU-hours."]}}